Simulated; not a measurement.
{"formula": "NaLiSO4", "space_group": "P31c", "property": "orbital make-up of the electronic states", "method": {"name": "r²SCAN, with Löwdin's projections of the states", "program": "our DFT code", "known_error": "In our tests on 61 crystals, our DFT code and VASP agreed within 0.05 eV on a centre and 1 point on a share nine times in ten, but another choice of orbitals often changes a share by 10 to 60% of itself, and typically moves a centre by 0.1 eV, or by 0.3 for an early metal's d and 0.7 for a metal's p."}, "notes": ["Our DFT code projects the states on free atoms' orbitals, made orthogonal by Löwdin's method, and our own script averages over energy, so counts and shares are approximate.", "A shell's centre is the mean energy of the middle 80% of its filled states, over all its element's atoms, and its marks are the means around their 10% and 90% points. Its count includes its share of the bonds, so a formally empty shell has one too.", "What a shell has below the lowest energy that is counted, as in the 2s bands of N, O and F, is left out, so its count can be short.", "Energies are from the valence-band top, and states are counted down to −12 eV. A shell may have gaps between its marks, so its centre is a mean and needn't be a level. Weight in a distant band can pull a mark far out, and the centre too.", "The shares of the highest filled and the lowest empty state are means over any states that are degenerate with them. Those within 0.3 eV can differ, since a flatter band nearby can outweigh that state.", "The remaining notes are on the crystal's structure and ground state.", "The gap in r²SCAN is typically 20 to 30% too narrow, by our tests."], "caution": "Some of these results are doubtful; see the notes after them.", "structure": {"cell": {"a": 7.597, "c": 9.835}, "sites": [["Na", "6c", 0.0263, 0.4813, 0], ["Li", "6c", 0.037, 0.791, 0.2287], ["S", "2a", 0, 0, 0.4885], ["S", "2b", "1/3", "2/3", 0.2947], ["S", "2b", "1/3", "2/3", 0.7261], ["O", "2a", 0, 0, 0.3351], ["O", "2b", "1/3", "2/3", 0.1448], ["O", "2b", "1/3", "2/3", 0.8762], ["O", "6c", 0.0983, 0.2119, 0.0383], ["O", "6c", 0.1593, 0.6831, 0.6748], ["O", "6c", 0.2293, 0.7742, 0.347]], "relaxed_in": "r²SCAN", "starting_structure": "a measured one from the Crystallography Open Database"}, "values": {"filled_shells": {"S 3p": {"electrons_per_atom": 1.2, "centre_eV": -5.82, "lower_mark_eV": -6.2, "upper_mark_eV": -4.2}, "O 2p": {"electrons_per_atom": 5.0, "centre_eV": -2.52, "lower_mark_eV": -6.3, "upper_mark_eV": -0.2}}, "shares_within_0.3_eV_of_the_valence_band_top_percent": {"O 2p": 99, "the rest": 1}, "shares_within_0.3_eV_of_the_conduction_band_bottom_percent": {"O 2p": 3, "the rest": 97}, "shares_of_the_highest_filled_state_percent": {"O 2p": 99, "the rest": 1}, "shares_of_the_lowest_empty_state_percent": {"O 2p": 1, "the rest": 98}}, "ground_state": {"method": "r²SCAN", "program": "our DFT code", "energy_above_hull_meV_per_atom": 0, "magnetic_order": "none"}, "notes_on_the_results": {"notes": ["The rest of the states lies in shells that aren't named, such as most elements' outer s, or in no orbital, as between the atoms. At the conduction-band bottom it is so large that the named shells are a poor description. Most metals' empty p shells aren't projected on, so their neighbours' counts and shares take in part of that weight."]}, "run_times": {"this_property": ["Our DFT code, r²SCAN single point with density of states (42 atoms, 48 k-points, 486-point k-mesh for the density of states): 82 s on 16 vCPUs (AMD EPYC)."]}}